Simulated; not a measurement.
{"material": "amorphous SiO₂/largely crystalline HfO₂ with an oxide layer of 75% Al and 25% Po", "family": "dipole layers between amorphous silica and largely crystalline hafnia", "design": {"dopant": "Po", "codopant": "Al", "share": 75}, "added_cations_1e14_per_cm2": {"Al": 5.44, "Po": 1.81}, "method": "Learned potentials made this structure. NEP89 quenched the two films, and PET-MAD relaxed them, and then, with every mass set to 25 u, melted the middle of the stack at 5000 K, held it at 3200 K for 4.5 ps, cooled it to 1400 K in 9 ps and then to 100 K, and relaxed it. r²SCAN at 500 eV (PAW, Γ point, dipole correction) then relaxed it for up to 12 steps, towards 0.12 eV/Å. Atoms tagged 0 stayed where the potentials put them, and those tagged 2 moved as one body. The undoped stacks' and crystalline oxides' values were calculated beforehand in the DFT code, with the same PAW files. A threshold shift is the vacuum step of a blank, which is the same stack with a layer of HfO₂, less this stack's.", "check_against_measurements": "This method missed its check: for six elements, differences between mean shifts were 0.32 V off, where 0.25 was allowed and predicting no change gives 0.44. That supports a large change's direction, and not its size. The other quantities are unchecked. Measured with Al alone, in other stacks: +40 mV for each 10¹⁴/cm² (Suarez-Segovia et al., IEEE Electron Device Letters), and +0.12 V for 0.56 nm of its oxide (Zheng et al., IEEE Transactions on Electron Devices, 2022). No measured shift was compared for Po.", "limits": "There is no silicon channel, gate metal or fixed charge, and the layer was put at the interface by hand. The potentials have no explicit long-range electrostatics. PET-MAD's energies favour large dipoles more than r²SCAN's do, so it probably exaggerates differences between layers. The slab's free faces can set its gap. The melt's height is fixed by an assumed volume for each oxide, which the added thickness mostly repeats.", "note": "This is one small glass. Its step scatters from glass to glass by 0.6 to 1.2 V, depending on the layer, so only the mean of many is a prediction. A state's shares are as the DFT code divides it among the atoms, and another division would give other shares.", "zero_of_the_shifts": "The blank only adds HfO₂ to HfO₂, which should shift nothing, yet its vacuum step lies 0.26 ± 0.05 V from that of the stack with no layer, for an unknown cause. So the zero of these shifts is unsure by about that much, and those from the blank were mostly more negative than the measured ones.", "threshold_shift_of_all_cells_V": {"mean": -0.368, "standard_error": 0.079, "cells": 126, "mean_from_the_stack_with_no_layer": -0.106}, "r2SCAN": {"vacuum_step_hafnia_less_silica_eV": 0.392, "slab_gap_eV": 0.829, "highest_filled_state_shares": {"O": 0.95, "Si": 0.0, "Hf": 0.05, "Po": 0.0, "Al": 0.0}, "lowest_empty_state_shares": {"O": 0.44, "Si": 0.03, "Hf": 0.01, "Po": 0.51, "Al": 0.01}, "threshold_shift_V": -1.985, "largest_force_left_eV_per_angstrom": 0.053, "dopants": {"Al": {"effective_coordination_number": 3.78, "oxygen_bond_angstrom": 1.757, "share_of_its_oxygens_on_Si": 0.61, "share_of_its_oxygens_on_Hf": 0.48}, "Po": {"effective_coordination_number": 3.6, "oxygen_bond_angstrom": 2.115, "share_of_its_oxygens_on_Si": 0.29, "share_of_its_oxygens_on_Hf": 0.71}}, "Si_O_Si_bridges": 40, "oxygens_on_one_Si": 16, "O_O_bonds": 0}, "structure_from_the_learned_potentials": {"cell_angstrom": [10.5, 10.5, 29.0], "elements": "O O O Si O Si O Si O O O Si Si O Si O Si O O Si O O O Si Si O O O Si Si O Si O Si O Si O Si O Si O O Si O Si O O O O Si O O O O O O O O O O Si O Si O Si O O O O O Si O O O O O Hf O Hf Hf Hf Hf O O O O Hf O O Hf O O Hf O O Hf O O Hf O O O Hf O O O O Hf O Hf Hf O O O Hf O Hf O Hf O Hf O O Hf O O O O O O O O O O Hf Hf O Hf O Hf O O Hf O Po O Al O Al O O Al O Al O Al O O O O Al Po O O O", "tags": "000101100101110000010110110111000110101010011011010010101100001101010001111121112211212122222212221121112121221222111212111222212112112122122112111111111111111111111", "positions_angstrom": [[5.747, 2.725, 7.755], [1.735, 3.892, 5.787], [0.318, 4.396, 7.933], [6.234, 3.114, 9.226], [6.294, 5.914, 7.616], [5.197, 4.138, 11.826], [1.793, 3.865, 10.236], [0.259, 4.372, 6.306], [9.318, 0.576, 5.525], [1.094, 4.049, 12.792], [5.131, 6.697, 5.52], [9.676, 8.635, 11.237], [0.799, 4.884, 9.408], [9.962, 9.94, 12.226], [8.843, 1.992, 6.185], [10.344, 5.91, 5.903], [7.461, 5.685, 8.718], [9.013, 8.357, 6.165], [1.593, 8.544, 7.889], [5.505, 9.106, 13.091], [6.5, 4.325, 5.565], [5.733, 8.942, 9.691], [6.202, 7.998, 12.176], [5.953, 2.95, 6.166], [1.668, 7.903, 9.378], [4.641, 5.152, 17.845], [3.918, 0.04, 8.752], [9.97, 5.024, 10.285], [10.133, 3.523, 13.256], [4.28, 8.965, 9.08], [9.634, 3.344, 5.695], [9.035, 6.769, 6.367], [1.346, 0.962, 8.558], [2.281, 3.564, 11.763], [3.643, 4.421, 12.17], [6.416, 5.857, 5.986], [0.471, 8.424, 10.311], [2.049, 9.017, 6.407], [6.444, 1.694, 9.998], [10.226, 0.905, 8.588], [7.46, 6.377, 10.223], [4.352, 7.884, 7.858], [3.193, 3.701, 6.515], [1.594, 6.294, 9.268], [4.863, 6.698, 17.233], [0.735, 9.336, 5.549], [3.074, 8.396, 10.031], [5.481, 2.494, 12.28], [9.304, 1.963, 7.754], [6.321, 1.234, 11.532], [8.743, 6.346, 7.94], [9.842, 10.011, 7.862], [2.713, 2.021, 12.008], [4.4, 3.028, 5.602], [8.368, 8.985, 10.399], [3.531, 5.275, 6.996], [5.278, 4.016, 10.197], [6.3, 5.029, 12.542], [7.236, 1.981, 5.85], [2.794, 10.474, 6.514], [9.833, 9.723, 6.262], [7.792, 6.409, 5.412], [9.356, 0.862, 11.676], [9.88, 2.158, 12.458], [3.943, 6.858, 6.622], [9.728, 1.03, 10.122], [7.516, 4.09, 9.035], [9.367, 7.283, 12.097], [2.828, 7.73, 5.809], [3.059, 2.506, 7.637], [2.815, 0.906, 7.867], [1.711, 7.083, 14.978], [9.158, 0.268, 19.83], [1.693, 1.367, 15.515], [9.544, 6.825, 15.074], [10.09, 3.248, 14.853], [0.4, 5.711, 23.158], [0.346, 8.088, 17.083], [7.337, 7.011, 19.457], [0.169, 1.75, 19.334], [2.151, 8.376, 22.053], [7.399, 5.712, 23.158], [7.226, 4.592, 15.46], [9.159, 1.578, 17.692], [7.4, 6.964, 21.574], [5.375, 3.103, 19.883], [9.149, 8.375, 22.056], [8.986, 9.546, 16.06], [7.397, 4.24, 21.77], [5.646, 3.124, 22.06], [0.398, 9.49, 21.77], [9.148, 4.564, 23.585], [7.4, 0.459, 23.164], [7.397, 1.713, 21.582], [4.277, 1.257, 14.55], [0.399, 0.458, 23.164], [5.654, 9.812, 23.585], [2.149, 4.562, 23.588], [0.582, 5.89, 16.496], [3.49, 10.383, 18.427], [7.402, 9.493, 21.767], [6.879, 2.812, 17.812], [9.405, 9.599, 18.167], [9.617, 4.711, 16.95], [5.644, 1.756, 23.536], [7.203, 5.167, 19.067], [2.147, 7.004, 23.526], [2.095, 8.767, 18.222], [5.649, 7.007, 23.528], [3.898, 5.712, 23.156], [2.528, 4.076, 18.056], [3.896, 4.238, 21.768], [9.147, 9.81, 23.588], [9.15, 1.754, 23.536], [8.399, 3.124, 16.535], [5.714, 0.535, 19.605], [3.418, 0.732, 16.212], [2.146, 1.752, 23.539], [7.174, 10.492, 15.788], [5.646, 4.566, 23.582], [3.998, 1.604, 19.508], [5.213, 0.109, 12.127], [0.774, 10.423, 18.399], [2.147, 3.121, 22.063], [0.399, 6.963, 21.573], [3.899, 6.964, 21.573], [2.151, 9.81, 23.583], [8.967, 4.714, 12.865], [9.151, 7.005, 23.53], [9.092, 2.864, 19.942], [2.033, 8.404, 20.009], [0.399, 1.712, 21.581], [5.845, 8.244, 19.964], [9.018, 8.026, 19.328], [9.147, 3.124, 22.062], [5.392, 9.407, 18.385], [3.896, 1.713, 21.581], [5.652, 8.376, 22.054], [3.94, 7.829, 17.969], [3.901, 0.459, 23.163], [3.904, 9.492, 21.77], [4.06, 8.711, 13.634], [7.604, 1.47, 19.369], [0.399, 4.238, 21.771], [0.142, 8.62, 15.029], [4.51, 6.8, 15.665], [3.316, 7.935, 15.023], [1.909, 4.347, 16.065], [5.96, 4.115, 18.572], [3.761, 2.401, 17.604], [5.294, 10.224, 16.504], [6.899, 8.11, 10.598], [7.375, 10.135, 17.96], [0.972, 2.834, 15.94], [2.225, 2.812, 19.828], [4.057, 1.428, 12.905], [0.917, 2.832, 17.737], [1.709, 5.891, 18.132], [6.618, 9.522, 14.168], [2.641, 9.302, 15.987], [8.92, 5.778, 11.345], [7.559, 5.979, 14.164], [7.667, 1.759, 15.26], [7.761, 0.836, 12.036], [6.33, 7.374, 17.58]]}, "structure_after_r2SCAN": {"cell_angstrom": [10.5, 10.5, 29.0], "elements": "O O O Si O Si O Si O O O Si Si O Si O Si O O Si O O O Si Si O O O Si Si O Si O Si O Si O Si O Si O O Si O Si O O O O Si O O O O O O O O O O Si O Si O Si O O O O O Si O O O O O Hf O Hf Hf Hf Hf O O O O Hf O O Hf O O Hf O O Hf O O Hf O O O Hf O O O O Hf O Hf Hf O O O Hf O Hf O Hf O Hf O O Hf O O O O O O O O O O Hf Hf O Hf O Hf O O Hf O Po O Al O Al O O Al O Al O Al O O O O Al Po O O O", "tags": "000101100101110000010110110111000110101010011011010010101100001101010001111121112211212122222212221121112121221222111212111222212112112122122112111111111111111111111", "positions_angstrom": [[5.747, 2.725, 7.755], [1.735, 3.892, 5.787], [0.318, 4.396, 7.933], [6.204, 3.15, 9.226], [6.294, 5.914, 7.616], [5.134, 4.224, 11.796], [1.739, 3.906, 10.217], [0.259, 4.372, 6.306], [9.318, 0.576, 5.525], [1.021, 4.128, 12.766], [5.131, 6.697, 5.52], [9.67, 8.72, 11.215], [0.749, 4.922, 9.405], [9.916, 10.02, 12.223], [8.843, 1.992, 6.185], [10.344, 5.91, 5.903], [7.461, 5.685, 8.718], [9.013, 8.357, 6.165], [1.593, 8.544, 7.889], [5.403, 9.188, 13.063], [6.5, 4.325, 5.565], [5.744, 8.972, 9.648], [6.138, 8.092, 12.148], [5.953, 2.95, 6.166], [1.657, 7.944, 9.393], [4.375, 5.33, 17.747], [3.918, 0.04, 8.752], [9.907, 5.06, 10.253], [10.04, 3.625, 13.21], [4.281, 8.97, 9.071], [9.634, 3.344, 5.695], [9.035, 6.769, 6.367], [1.346, 0.962, 8.558], [2.211, 3.63, 11.75], [3.573, 4.489, 12.12], [6.416, 5.857, 5.986], [0.491, 8.554, 10.313], [2.049, 9.017, 6.407], [6.399, 1.741, 10.006], [10.226, 0.905, 8.588], [7.442, 6.42, 10.205], [4.352, 7.884, 7.858], [3.193, 3.701, 6.515], [1.525, 6.342, 9.289], [4.619, 6.875, 17.145], [0.735, 9.336, 5.549], [3.084, 8.395, 10.027], [5.422, 2.582, 12.259], [9.304, 1.963, 7.754], [6.268, 1.315, 11.546], [8.743, 6.346, 7.94], [9.842, 10.011, 7.862], [2.636, 2.086, 11.968], [4.4, 3.028, 5.602], [8.355, 9.038, 10.377], [3.531, 5.275, 6.996], [5.239, 4.073, 10.16], [6.206, 5.144, 12.508], [7.236, 1.981, 5.85], [2.794, 10.474, 6.514], [9.833, 9.723, 6.262], [7.792, 6.409, 5.412], [9.309, 0.938, 11.662], [9.813, 2.266, 12.386], [3.943, 6.858, 6.622], [9.716, 1.05, 10.11], [7.516, 4.09, 9.035], [9.376, 7.36, 12.053], [2.828, 7.73, 5.809], [3.059, 2.506, 7.637], [2.815, 0.906, 7.867], [1.489, 7.266, 14.89], [8.881, 0.464, 19.761], [1.507, 1.53, 15.409], [9.315, 7.032, 15.008], [9.91, 3.346, 14.787], [0.104, 5.926, 23.086], [0.127, 8.251, 17.026], [7.066, 7.177, 19.418], [-0.098, 1.946, 19.285], [1.855, 8.591, 21.981], [7.103, 5.927, 23.086], [7.02, 4.785, 15.405], [8.91, 1.745, 17.617], [7.104, 7.18, 21.502], [5.074, 3.292, 19.789], [8.853, 8.59, 21.984], [8.814, 9.768, 15.988], [7.102, 4.456, 21.698], [5.35, 3.34, 21.988], [0.102, 9.706, 21.698], [8.852, 4.779, 23.513], [7.105, 0.675, 23.092], [7.101, 1.929, 21.51], [4.158, 1.453, 14.522], [0.103, 0.674, 23.092], [5.358, 10.028, 23.513], [1.853, 4.777, 23.516], [0.362, 6.049, 16.419], [3.247, 10.563, 18.324], [7.106, 9.708, 21.695], [6.613, 2.983, 17.74], [9.147, 9.793, 18.113], [9.389, 4.877, 16.818], [5.348, 1.972, 23.464], [6.912, 5.346, 18.973], [1.852, 7.22, 23.454], [1.852, 8.978, 18.163], [5.353, 7.222, 23.456], [3.602, 5.927, 23.084], [2.281, 4.242, 18.015], [3.6, 4.454, 21.696], [8.851, 10.026, 23.516], [8.855, 1.97, 23.464], [8.166, 3.272, 16.495], [5.444, 0.714, 19.526], [3.222, 0.926, 16.152], [1.851, 1.967, 23.467], [6.962, 10.672, 15.757], [5.351, 4.781, 23.51], [3.73, 1.768, 19.464], [5.149, 0.2, 12.114], [0.512, 10.62, 18.329], [1.851, 3.337, 21.991], [0.103, 7.179, 21.501], [3.604, 7.18, 21.5], [1.856, 10.025, 23.511], [8.897, 4.817, 12.824], [8.856, 7.22, 23.458], [8.81, 3.062, 19.847], [1.758, 8.603, 19.924], [0.103, 1.927, 21.509], [5.564, 8.42, 19.877], [8.724, 8.218, 19.239], [8.851, 3.339, 21.99], [5.154, 9.579, 18.308], [3.6, 1.928, 21.509], [5.356, 8.591, 21.982], [3.668, 8.003, 17.848], [3.605, 0.674, 23.091], [3.608, 9.707, 21.697], [3.924, 8.842, 13.547], [7.327, 1.664, 19.338], [0.103, 4.454, 21.699], [-0.006, 8.823, 15.031], [4.293, 6.965, 15.57], [3.108, 8.107, 14.94], [1.682, 4.508, 16.001], [5.681, 4.289, 18.482], [3.511, 2.566, 17.53], [5.054, 10.35, 16.4], [6.887, 8.161, 10.591], [7.119, 10.321, 17.876], [0.776, 2.978, 15.887], [1.954, 3.0, 19.75], [3.976, 1.515, 12.876], [0.674, 2.987, 17.66], [1.422, 6.025, 18.076], [6.498, 9.584, 14.158], [2.372, 9.493, 15.844], [8.905, 5.857, 11.328], [7.457, 6.125, 14.128], [7.432, 1.934, 15.185], [7.715, 0.907, 12.025], [6.08, 7.552, 17.504]]}, "run_times": ["melt and quench of 2 cells with the learned potential PET-MAD, 64 runs (165 atoms): 3,810 to 7,407 s each on 4 vCPUs (AMD EPYC).", "r²SCAN relaxation, 127 runs (165 atoms): 298 to 1,766 s each on 16 vCPUs (AMD EPYC, Intel Xeon).", "HSE06 single point, 4 runs (165 atoms): 636 to 881 s each on 16 vCPUs (AMD EPYC, Intel Xeon)."]}